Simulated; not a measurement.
{"formula": "In3SbSe6", "space_group": "P2_1/m", "property": "Mössbauer parameters", "of": {"nucleus": "121Sb"}, "method": {"name": "r²SCAN+rVV10", "program": "dft", "known_error": "In our tests its isomer shifts missed 16 measured ones by 0.5 mm/s on average, and its quadrupole couplings missed 83 measured ones of various elements, three of them Sb's, by 10% in the median."}, "notes": ["The parameters are for atoms at rest. Velocities are for the γ ray of 37.13 keV. The coupling is eQVzz, for the ground level's tabulated quadrupole moment Q of −543 mb (Stone, IAEA, INDC(NDS)-0833, 2021).", "The isomer shift is against InSb, from the density at the nucleus by a straight line that is fitted to the measured shifts of 16 sites. In our tests that line put InSb itself at +0.47 mm/s, and not at zero. How well it ranks similar crystals hasn't been tested.", "Spin–orbit coupling is left out, which can move the gradients at and beside In and Sb. In our tests it moved some heavy elements' by next to nothing, and Bi's in Bi₂Se₃ by over half.", "The remaining notes are on the crystal's structure and ground state.", "Without spin–orbit coupling, a narrow gap in r²SCAN+rVV10 of a compound of Sb, Te, Hg or Tl can be too wide as well as too narrow."], "caution": "The crystal's structure or ground state is in some doubt; see the notes after the results.", "structure": {"cell": {"a": 11.58, "b": 3.947, "c": 12.878, "beta": 118.8}, "sites": [["In", "2e", 0.0666, 0.25, 0.3834], ["In", "2e", 0.2673, 0.25, 0.0463], ["In", "2e", 0.6424, 0.25, 0.6897], ["Sb", "2e", 0.2742, 0.25, 0.763], ["Se", "2e", 0.0497, 0.25, 0.7762], ["Se", "2e", 0.3163, 0.25, 0.4353], ["Se", "2e", 0.4863, 0.25, 0.2578], ["Se", "2e", 0.6419, 0.25, 0.0564], ["Se", "2e", 0.8538, 0.25, 0.9033], ["Se", "2e", 0.8538, 0.25, 0.4183]], "relaxed_in": "r²SCAN+rVV10", "starting_structure": "a calculated one from the Alexandria database"}, "values": {"sites": {"Sb": {"isomer_shift_mm_per_s": -6.37, "quadrupole_coupling_mm_per_s": 4.5, "Vzz_1e21_V_per_m2": -10.3, "asymmetry": 0.18, "Vzz_axis": "along a (towards a neighbouring Se)"}}}, "ground_state": {"method": "r²SCAN+rVV10", "program": "dft", "energy_above_hull_meV_per_atom": 50, "magnetic_order": "none"}, "notes_on_the_results": {"notes": ["By Löwdin's projections, Sb's valence shell holds 1.89 s and 2.44 p electrons, of which the p orbital along the axis of Vzz holds 0.86 electrons, and the two across it 0.79 each on average. These counts move charge from anions to cations, so they compare only between sites with like neighbours, and to about 0.03 electron. In our tests an imbalance of under 0.2 electron followed the gradient poorly. In a few test crystals an s electron was worth about −19 mm/s of shift, and a p electron +1.", "The remaining notes are on the crystal's structure and ground state.", "The crystal's relaxation moved far from the starting structure."]}, "run_times": {"this_property": ["r²SCAN+rVV10 single point with electric field gradients (20 atoms, 84 k-points): 23 s on 16 vCPUs (AMD EPYC).", "r²SCAN+rVV10 single point (20 atoms, 84 k-points): 30 s on 16 vCPUs (AMD EPYC).", "Together these used 14 vCPU-minutes."]}}